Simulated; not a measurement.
{"formula": "FeP4", "space_group": "P2_1/c", "property": "Mössbauer parameters", "of": {"nucleus": "57Fe"}, "method": {"name": "r²SCAN", "program": "dft", "known_error": "In our tests its isomer shifts missed 37 measured ones by 0.07 mm/s on average, and its splittings were typically a quarter off, but far more in FeSi, FeP and FeSe and where d orbitals are nearly degenerate."}, "notes": ["The parameters are for atoms at rest. Velocities are for the γ ray of 14.41 keV. The splitting has the sign of eQVzz, for the excited level's tabulated quadrupole moment Q of +160 mb (Stone, IAEA, INDC(NDS)-0833, 2021).", "The isomer shift is against α-iron, at room temperature, from the density at the nucleus by a straight line that is fitted to the measured shifts of 37 sites.", "Where the asymmetry is near 1, the signs and Vzz's axis say little.", "The remaining notes are on the crystal's structure and ground state.", "A crystal with this formula and space group has been made, but this one began from another, predicted structure, and needn't have the same arrangement of atoms.", "r²SCAN puts the magnetic metals Cr, Fe and Co too low in energy beside many of their compounds, so one that has been made can seem unstable, most of all where that element is among its competing phases."], "caution": "The crystal's structure or ground state is in some doubt; see the notes after the results.", "structure": {"cell": {"a": 4.607, "b": 4.595, "c": 6.842, "beta": 99.53}, "sites": [["Fe", "2a", 0, 0, 0], ["P", "4e", 0.204, 0.1922, 0.7482], ["P", "4e", 0.3752, 0.6571, 0.0867]], "relaxed_in": "r²SCAN", "starting_structure": "a calculated one from the Alexandria database"}, "values": {"sites": {"Fe": {"isomer_shift_mm_per_s": 0.19, "quadrupole_splitting_mm_per_s": -1.49, "Vzz_1e21_V_per_m2": -7.85, "asymmetry": 0.95, "Vzz_axis": "at 38° to its shortest bond (to P)"}}}, "ground_state": {"method": "r²SCAN", "program": "dft", "energy_above_hull_meV_per_atom": 66, "magnetic_order": "none"}, "notes_on_the_results": {"notes": ["By Löwdin's projections, Fe's d orbitals hold 7.08 electrons, and dxy + dx²−y² − (dxz + dyz)/2 − dz² is −0.24, with z along the axis of Vzz. These counts move charge from anions to cations, so they compare only between sites with like neighbours, and to about 0.03 electron. A positive imbalance makes Vzz more positive, but uneven p orbitals, which aren't counted, often outweigh it.", "The remaining notes are on the crystal's structure and ground state.", "The crystal lies 66 meV per atom above another structure of this formula, a measured one (COD 1539808) in space group C2/c.", "At its size, the gap in r²SCAN is typically 20 to 40% too narrow, by our tests, and can be under half the real one."]}, "run_times": {"this_property": ["r²SCAN single point with electric field gradients (10 atoms, 280 k-points): 16 s on 4 vCPUs (Intel Xeon).", "r²SCAN single point (10 atoms, 280 k-points): 22 s on 4 vCPUs (Intel Xeon).", "Together these used 2.5 vCPU-minutes."]}}